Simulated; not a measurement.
{"step": "MoH2(EtCp)2* → MoH2(cyclo[C(CH2CH2)CHCHCHCH])(EtCp)* + H*", "covered_by": "O*, 16 in the cell, or 9.1 a nm²", "abbreviations": {"EtCp": "ethylcyclopentadienyl, C7H9"}, "face": "Mo(110)", "about": "Part of a network of reactions for the thermal atomic layer deposition of Mo on itself. The slab was cut from the crystal at rev-vdW-DF2's lattice (a = 3.149 Å), and is 6.7 Å thick, with its lowest 50% of atoms held. In rev-vdW-DF2's tests of this slab with Cl, CO and an adatom, a finer k-mesh than the energies' moved an energy of adsorption by up to 0.03 eV (1.5%), a wider cell (where the site was the same) by 0.02 eV (0.8%), and more held layers by 0.02 eV (0.9%), where the percentages are of those energies' mean size. ", "method": "Plane-wave PAW DFT in our DFT code. rev-vdW-DF2 made the structures and vibrations, from starts that learned potentials proposed, and r²SCAN+rVV10, optB88-vdW and RPBE are single points on those structures. optB88-vdW is close kin to rev-vdW-DF2, so their agreement shows little. RPBE has no dispersion, so it binds large fragments too weakly, to the slab and to each other. A star marks what is adsorbed. Energies are electronic, with no zero-point energy unless they say so. PET-MAD ran with D3 dispersion. The slab is Mo100, with its lowest 50 atoms held, in a cell of 1.75 nm² by 25 Å, with a dipole correction. Its k-mesh is 2×2 shifted for structures and 3×3 for energies, which are extrapolated from a Gaussian smearing of 0.2 eV. Each energy had a search for lower electronic states. rev-vdW-DF2's also tested for a magnet, and the other methods have spin only where it found one. In a bond or a structure the slab's atoms are marked (s) and the layer's (l), and z is from the slab's highest atom under the layer alone. Atoms count as bonded within 1.22 times the sum of their covalent radii plus 0.1 Å, and hollows of different stacking aren't told apart. Wavenumbers are with the slab held still, so by the reduced mass the stretch of a bond to one of its atoms is too low, by up to about half where that atom is much the lighter. The layer is held still too, so the stretch of a heavy atom's bond to one of its light atoms can be several times too low. The layer's copies are spectators, and whatever the equation names is added to them. Every structure has that same count, which stay whole on the slab but are arranged anew, and its energy is taken against the layer alone, as its own search arranged it, which needn't be the lowest way. What is added can squeeze the spectators into the rest of a small cell, which can cost more than on a wide face at this coverage. Only a metal atom that is added, bare or in a complex, may bond to spectators, and not if one of its ligands is their like. Any other bond to one counts as another species, and so as another step. Whether such a layer would form, or last at a process's temperature, isn't tested here. Each reactant and product is at its lowest found, in a cell of its own with the whole layer. But MoH2(EtCp)2* was sought by landing the free molecule, so a lower form may lie behind a barrier. A path may pass through such a form, and the values still count from the given one.", "the_layer_alone_in_rev-vdW-DF2": {"copies_by_their_bonds": {"O to 3 Mo": 15, "O to 4 Mo": 1}}, "search": "The learned potential PET-MAD began 18 scans and 40 guesses with the bonds half made, tried tops in 64 further arrangements of the spectators, and refined the lowest. DFT tried 3 of its lowest paths, and a lower one may exist. Moves between sites, of the spectators too, are taken to be faster than the step.", "known_errors": ["Against 15 barriers of small molecules on Ru, Rh, Ir and NiAl, derived from measurements (three are those of functionals that match molecular beams, one of them RPBE), the mean absolute error was 0.41 eV (46% of the mean size) in rev-vdW-DF2, 0.50 (55%) in r²SCAN+rVV10, 0.35 (39%) in optB88-vdW and 0.16 (18%) in RPBE. On average rev-vdW-DF2 put the 7 from the gas 0.56 eV (77%) too low, the 5 splittings on the surface 0.29 eV (31%) too low and the 3 recombinations 0.28 eV (22%) too high. In rev-vdW-DF2, 29 differences between them of over 0.2 eV (0.87 on average) were 58% off, and 86% had the right sign. So rev-vdW-DF2 missed our pass mark (0.2 eV and 25%, with differences under 50% off and 85% right in sign). RPBE met it. Trends between faces are barely tested. No measured case had a halogen, a precursor or a large ligand, or was on Mo or a silicide.", "In all 26 whole reactions that were checked against tabulated enthalpies (of metal halides, carbonyls and RuO₄), all four methods put the way from the gaseous precursor to the film too far uphill, by a mean 1.6 to 1.9 eV a molecule (47% to 57% of the mean size). Their spread doesn't show this error, and how it's shared among the steps is unknown.", "That check is of clean faces. Among spectators only two values were checked, water's binding among O on Ru and CO's barrier to burning among O on Rh (with 0.44 of a layer, against the measured 0.5), and the mean absolute error was 0.18 eV (20% of the mean size) in rev-vdW-DF2, 0.33 (37%) in r²SCAN+rVV10, 0.18 (21%) in optB88-vdW and 0.27 (30%) in RPBE. These are too few for a pass.", "A lower arrangement may exist. A fragment that is no step's reactant has seldom had such a start.", "Of 161 random states and tops on covered faces, a search twice as long from another seed found one lower by over 0.1 eV for 29 (18%), by 1.12 eV at most, and only a higher one for 25. It found one for 1 of the 2 that had none.", "In 14 random cases with no spin in the narrower cells, VASP's r²SCAN+rVV10 gave the saddles' heights over their two ends within 0.008 eV of this program's on average (1.0% of their mean size), and 0.04 eV at worst."], "outcome": "The top is a saddle that was converged on DFT's forces, with a negative curvature along its mode. DFT relaxations from its two sides gave the structures before and after it. Those could stop at 0.05 eV/Å, so either may be a shelf and no true minimum.", "top_above_the_reactants_eV": {"covered": {"rev-vdW-DF2": 0.99, "r²SCAN+rVV10": 0.97, "optB88-vdW": 1.09, "RPBE": 1.45, "range": "0.48 eV, 43% of their mean size (0.12 eV without RPBE)"}, "clean": {"rev-vdW-DF2": 0.7, "r²SCAN+rVV10": 0.72, "optB88-vdW": 0.79, "RPBE": 1.02}}, "top_above_the_free_molecule_eV": {"covered": {"rev-vdW-DF2": -2.56, "r²SCAN+rVV10": -2.98, "optB88-vdW": -2.29, "RPBE": 0.9, "range": "3.88 eV, 178% of their mean size (0.69 eV without RPBE)", "signs": "differ, but only by RPBE's"}, "clean": {"rev-vdW-DF2": -4.07, "r²SCAN+rVV10": -4.5, "optB88-vdW": -3.8, "RPBE": -1.16}}, "rise_of_the_top_from_the_clean_face_eV": {"rev-vdW-DF2": 1.51, "r²SCAN+rVV10": 1.53, "optB88-vdW": 1.51, "RPBE": 2.06, "range": "0.55 eV, 33% of their mean size (0.02 eV without RPBE)", "signs": "agree"}, "entrance": "PET-MAD pressed the molecule through the layer onto the slab and lifted it off in several ways, and DFT relaxed only the highest point of the lowest one or two, with the height of its centre held and springs that keep its bonds from stretching far, which can raise it. A point whose layer then moved by over 0.8 Å is passed over, so the easiest way in may be lower. It lay 3.0 Å from the slab, and at -0.75 eV against the free molecule in rev-vdW-DF2. So no clear barrier over the gas was seen, but the potential may hide one further in. In rev-vdW-DF2 it takes 0.8 eV/Å to hold it there, so it's on a steep slope, and the top lies elsewhere. The layer moved by up to 0.5 Å in that relaxation, so a point further in may lie higher.", "rates": {"about": "By transition-state theory, at kT/h over the highest in free energy of the top and the two sides, with no tunnelling, diffusion or count of equivalent paths. Where two fragments meet, a constant is per site, and is to be multiplied by both coverages. The adsorbate's atoms vibrate harmonically on a rigid slab, with imaginary modes and those under 50 cm⁻¹ raised to that, which understates the entropy of what is loosely bound. They leave out the layer's own vibrations and the entropy of its arrangements. The products apart have no energy here, so no rise to them is counted.", "°C": [200, 300, 400], "forward": {"rev-vdW-DF2_zero_point_change_to_the_top_eV": -0.09, "rev-vdW-DF2_prefactor_over_the_top_at_300_°C_per_s": "2.6e+11", "log10_rate_constant_per_s": {"rev-vdW-DF2": [1.8, 3.5, 4.7], "r²SCAN+rVV10": [2.0, 3.7, 4.8], "optB88-vdW": [0.8, 2.7, 4.0], "RPBE": [-3.0, -0.5, 1.3], "range": [5.0, 4.2, 3.5], "range_without_RPBE": [1.2, 1.0, 0.8]}}, "from_the_gas": {"about": "Of an ideal gas that is trapped at every collision, and then either leaves or takes this step, on 15 sites a nm². It assumes a free way to where the path begins, which may be a ready hole in the layer, so the real chance may be orders of magnitude lower.", "collisions_per_site_and_s_at_10_Pa": [4800.0, 4400.0, 4000.0], "log10_chance_per_collision_if_the_way_in_is_free": {"rev-vdW-DF2": [0.0, 0.0, 0.0], "r²SCAN+rVV10": [0.0, 0.0, 0.0], "optB88-vdW": [0.0, 0.0, 0.0], "RPBE": [-14.8, -13.4, -12.4], "range": [14.8, 13.4, 12.4], "range_without_RPBE": [0.0, 0.0, 0.0]}}}, "in_rev-vdW-DF2": {"apart": {"MoH2(EtCp)2*": "Mo to 4 Mo; C to 1 Mo (×2); C to 2 Mo (×2); C to 3 Mo; H to 2 Mo; H to 1 Mo", "H*": "H to 3 Mo"}, "along_the_path": {"before": {"eV_against_the_top_on_the_structures_mesh": -0.81, "parting_C2–H5_Å": 1.12, "bonded": "Mo to 4 Mo; C to 1 Mo; C to 2 Mo (×4); H to 2 Mo; H to 1 Mo"}, "top": {"eV_against_the_top_on_the_structures_mesh": 0.0, "parting_C2–H5_Å": 1.53, "bonded": "Mo to 4 Mo; C to 1 Mo (×2); H to 1 Mo (×2); C to 2 Mo (×4); H to 2 Mo"}, "after": {"eV_against_the_top_on_the_structures_mesh": -0.7, "parting_C2–H5_Å": 2.3, "bonded": "Mo to 4 Mo; C to 2 Mo (×5); H to 1 Mo (×2); H to 3 Mo; C to 1 Mo; H to 2 Mo"}}, "at_the_top": {"bonds_to_the_slab_Å": {"Mo1–Mo(s)": [2.62, 2.83, 2.84, 3.25], "C2–Mo(s)": [2.45], "H5–Mo(s)": [1.83], "C9–Mo(s)": [2.33], "C10–Mo(s)": [2.45, 2.66], "C12–Mo(s)": [2.35, 2.54], "C14–Mo(s)": [2.33, 2.44], "C16–Mo(s)": [2.36, 2.57], "H34–Mo(s)": [1.95, 2.09], "H35–Mo(s)": [1.91]}, "own_bonds_Å": {"C2–C6": 1.54, "C6–C9": 1.5, "C9–C10": 1.43, "Mo1–C12": 2.35, "C10–C12": 1.5, "Mo1–H13": 1.92, "C12–H13": 1.15, "C12–C14": 1.52, "C9–C16": 1.44, "C14–C16": 1.46, "C18–C22": 1.52, "Mo1–C25": 2.39, "C22–C25": 1.5, "Mo1–C26": 2.33, "C25–C26": 1.44, "Mo1–C28": 2.3, "C26–C28": 1.43, "Mo1–C30": 2.34, "C28–C30": 1.43, "Mo1–C32": 2.39, "C25–C32": 1.43, "C30–C32": 1.42, "Mo1–H34": 1.9, "Mo1–H35": 1.78}, "bader_charge_e": -1.15, "bader_charges_e": {"Mo1": 0.91, "C2": -0.23, "C6": 0.05, "C9": -0.12, "C10": -0.22, "C12": -0.39, "C14": -0.27, "C16": -0.24, "C18": 0.04, "C22": 0.07, "C25": -0.1, "C26": -0.14, "C28": -0.13, "C30": -0.14, "C32": -0.13}, "work_function_eV": {"the_layer_alone": 5.62, "with_it": 4.49}, "wavenumbers_cm-1": "1032i 43 61 72 74 95 126 138 141 182 192 209 222 250 256 263 284 304 322 336 348 364 375 420 428 474 532 555 568 585 594 610 644 723 740 748 759 778 796 817 827 833 841 880 881 884 891 899 902 915 964 974 993 1011 1017 1032 1050 1052 1059 1065 1078 1131 1143 1166 1186 1196 1201 1204 1213 1219 1248 1268 1298 1319 1341 1344 1360 1365 1392 1395 1406 1421 1426 1433 1442 1460 1551 1629 2396 2845 2921 2939 2948 2951 2980 2999 3008 3031 3034 3040 3073 3108 3137 3138 3169", "to_the_nearest_spectators_Å": ["H29–O(l) 2.13", "H35–O(l) 2.15", "H8–O(l) 2.20"], "structure_Å": "Mo1 0.00 0.00 2.02; C2 0.67 -7.17 2.27; H3 0.28 -8.05 2.81; H4 1.72 -7.07 2.57; H5 0.68 -8.21 1.15; C6 -0.19 -5.97 2.72; H7 -0.09 -5.88 3.82; H8 -1.26 -6.16 2.54; C9 0.24 -4.67 2.13; C10 -0.49 -3.44 1.96; H11 -1.51 -3.32 2.32; C12 0.48 -2.30 1.87; H13 0.47 -1.67 2.84; C14 1.86 -2.94 1.82; H15 2.67 -2.49 2.41; C16 1.64 -4.38 1.93; H17 2.40 -5.06 2.31; C18 3.13 2.34 3.72; H19 2.99 2.44 2.63; H20 2.71 3.23 4.19; H21 4.21 2.33 3.90; C22 2.48 1.06 4.24; H23 3.00 0.18 3.81; H24 2.62 0.98 5.33; C25 1.01 0.97 3.96; C26 0.18 1.94 3.29; H27 0.53 2.89 2.88; C28 -1.17 1.49 3.32; H29 -2.04 2.02 2.94; C30 -1.20 0.23 4.01; H31 -2.09 -0.37 4.21; C32 0.13 -0.07 4.40; H33 0.45 -0.96 4.95; H34 -1.61 -0.68 1.26; H35 1.66 0.42 1.54; Mo(s) -1.59 0.82 -0.19; Mo(s) -0.72 -1.76 -0.08; Mo(s) 1.05 0.98 -0.18; Mo(s) 1.97 -1.56 -0.05; Mo(s) 1.00 -6.96 -0.14; Mo(s) 0.18 -4.40 -0.19; Mo(s) 2.87 -4.10 -0.06; O(l) -2.90 1.74 1.01; O(l) 3.46 -0.70 1.12; O(l) -2.88 -6.07 1.05"}}, "doubts": ["Some of these results are doubtful; see the notes after them."], "notes_on_the_results": {"doubts": ["MoH2(EtCp)2* has a ring that lies on the surface, and holds its Mo by only one carbon, so it's well on the way to splitting.", "MoH2(EtCp)2* on the clean face has a ring that lies on the slab, and holds its Mo by only one carbon, so it's well on the way to splitting.", "On PET-MAD 36 of 112 starts of MoH2(EtCp)2* on the clean face broke up, so it may split as it lands. Its state is only the lowest that stayed whole."]}, "run_times": ["a search for a fragment's layers with the learned potential PET-MAD (137 atoms): 3,365 s on 16 vCPUs (AMD EPYC).", "anneals by molecular dynamics, and relaxations with a learned potential, and not DFT (116 atoms): 121 s on one shared H100.", "relaxations with a learned potential, and not DFT (116 atoms): 2 s on one shared H100.", "rev-vdW-DF2 relaxation of a slab in our DFT code, 4 runs (116 atoms): 97 to 156 s each on 16 vCPUs (AMD EPYC).", "rev-vdW-DF2 single point on a slab in our DFT code, with a search for lower electronic states, 3 runs (116 atoms): 46 to 705 s each on 16 vCPUs (AMD EPYC).", "a search for a fragment's poses with the learned potential PET-MAD (135 atoms): 2,221 s on 16 vCPUs (Intel Xeon).", "a search for a step's saddles with the learned potential PET-MAD, 2 runs (135 to 151 atoms): 1,180 to 1,700 s each on 16 vCPUs (Intel Xeon).", "a search for a fragment's poses among spectators with the learned potential PET-MAD (151 atoms): 2,558 s on 16 vCPUs (Intel Xeon).", "rev-vdW-DF2 search for a saddle and its ends in our DFT code, with the learned potential PET-MAD choosing the steps (151 atoms): 1,869 s on 16 vCPUs (AMD EPYC).", "r²SCAN+rVV10 single point on a slab in our DFT code, with a search for lower electronic states, 2 runs (116 to 151 atoms): 399 to 1,027 s each on 16 vCPUs (AMD EPYC, Intel Xeon).", "optB88-vdW single point on a slab in our DFT code, with a search for lower electronic states, 2 runs (116 to 151 atoms): 96 to 207 s each on 16 vCPUs (AMD EPYC, Intel Xeon).", "RPBE single point on a slab in our DFT code, with a search for lower electronic states, 2 runs (116 to 151 atoms): 96 to 128 s each on 16 vCPUs (AMD EPYC).", "a run of our DFT code that needed more memory (151 atoms): 343 s on 16 vCPUs (AMD EPYC).", "rev-vdW-DF2 single point on a slab in our DFT code, with a search for lower electronic states (151 atoms): 321 s on 32 vCPUs (AMD EPYC).", "rev-vdW-DF2 force constants of an adsorbate by finite differences in our DFT code, 6 runs (151 atoms): 1,141 to 2,216 s each on 16 vCPUs (AMD EPYC, Intel Xeon)."]}